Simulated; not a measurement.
{"formula": "MnGeP2", "space_group": "I-42d", "property": "relaxed structure and ground state", "method": {"name": "r²SCAN", "program": "ABINIT 10.8.3", "in_general": "The crystal is relaxed with density functional theory in ABINIT, a plane-wave PAW code, using r²SCAN, a meta-GGA functional, with spin. DFT starts from a learned potential's guess (PET-MAD or PET-OMat) where that lies near the starting structure, and from the starting structure too where the guess goes far. A few collinear magnetic orders are tried wherever a moment survives, and the relaxation keeps the starting symmetry unless such an order lowers it. All this is at 0 K, for perfectly ordered crystals, without zero-point energy, spin–orbit coupling, a Hubbard U or long-range dispersion forces. ABINIT's PAW files are the JTH set, which was made with PBE."}, "structure": {"cell": {"a": 5.582, "c": 10.603}, "sites": [["Mn", "4a", 0, 0, 0], ["Ge", "4b", 0, 0, 0.5], ["P", "8d", 0.263, 0.25, 0.125]], "relaxed_in": "r²SCAN", "starting_structure": "a calculated one from the Alexandria database", "before_relaxation": {"space_group": "I-42d", "cell": {"a": 5.5, "c": 10.689}, "sites": [["Mn", "4a", 0, 0, 0], ["Ge", "4b", 0, 0, 0.5], ["P", "8d", 0.2387, 0.25, 0.125]]}}, "values": {"volume_Å3_per_atom": 20.64, "density_g_per_cm3": 3.81, "formation_energy_eV_per_atom": -0.274, "band_gap_eV": 1.11, "least_direct_gap_eV": 1.42, "magnetic_order": "antiferromagnetic", "net_spin_moment_μB_per_formula_unit": 0.0, "largest_atomic_spin_moment_μB": 3.92}, "notes_on_the_results": {"notes": ["Relaxed MnGeP₂: space group I-42d, 8 atoms in the primitive cell, 20.64 Å³ per atom, 3.81 g/cm³", "Neighbours: Mn has 4 P at 2.42 Å [MnP₄ tetrahedron, angles 107 to 114°]. Ge has 4 P at 2.34 Å [GeP₄ tetrahedron]. P has 2 Ge at 2.34 Å and 2 Mn at 2.42 Å. The shortest Mn–Mn distance is 3.85 Å, Mn–Ge 3.85 Å and Ge–Ge 3.85 Å.", "Formation energy: −0.274 eV per atom, from antiferromagnetic δ-Mn (space group Im-3m, lower in r²SCAN than its usual form), Ge (space group Fd-3m) and black P (space group Cmce; measured enthalpies usually start from red P or else from white P, which lies higher).", "Magnetism: antiferromagnetic, with no net moment. Spins are opposed in all of the Mn–Mn pairs at 3.85 Å. The spins form alternating (001) layers, 2.7 Å apart. The moments within atomic spheres, whose radii are about 0.4 of each atom's shortest bond and so grow with it, are Mn ±3.92 μB.", "This is the lowest state found from six collinear starts. On the structure relaxed from parallel spins, rougher runs with fewer k-points give the states these energies in meV per Mn, by the share of Mn–Mn pairs that are opposed: this order (all at 3.88 Å and none at 5.63 Å), −180; 3/4 at 3.88 Å and half at 5.63 Å, −147; half at 3.88 Å and none at 5.63 Å, −102; half at 3.88 Å and all at 5.63 Å, −101; parallel, 0. With each relaxed and with the full k-points, this state lies 195 meV per Mn below parallel spins. The list leaves out further states, from −72 up. In the list, the state at 0 is a metal.", "Band gap (r²SCAN): 1.11 eV, indirect, from Γ to the zone-boundary point k = (0, 0, 1). The least direct gap is 1.42 eV, at a point near k = (0.16, 0.02, 1). Here k is in the reciprocal axes of the conventional cell."]}, "run_times": {"this_calculation": ["The learned potential PET-OMat, first guess at the structure, which DFT may not use (8 atoms): 13 s on 4 vCPUs (AMD EPYC).", "ABINIT, r²SCAN single point, 10 runs (spin-polarised): from 3.0 min (8 atoms, 32 k-points, light settings) to 38 min (16 atoms, 64 k-points, light settings) on 16 vCPUs, summing to 2.4 h.", "The learned potential PET-OMat, finite-difference Hessian to precondition DFT's relaxation, 2 runs (8 atoms): 12 s each on 4 vCPUs (AMD EPYC).", "ABINIT, r²SCAN relaxation, 2 runs (8 atoms, spin-polarised): 9.0 min (32 k-points, 4 steps) and 15 min (147 k-points, 5 steps) on 16 vCPUs.", "ABINIT, r²SCAN single point with band energies (8 atoms, 147 k-points, bands at 121 k-points, spin-polarised): 12 min on 16 vCPUs (AMD EPYC).", "Together these used 47 vCPU-hours."]}}